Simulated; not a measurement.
{"formula": "HfTe2", "space_group": "P-3m1", "property": "sound speeds, the Debye temperature, and rough estimates of the thermal conductivity", "method": {"name": "Christoffel's equation for sound, starting from the crystal as relaxed in BLYP", "program": "dft", "in_general": "The elastic constants, from strained cells in the ground state's own method, give the speeds and the Debye temperature. Cahill's model gives the conductivity of a glass, and Slack's formula a rough one for the crystal, with no scattering calculated and the anharmonicity guessed from Poisson's ratio. In our test on 51 measured crystals, with r²SCAN's elastic constants, Slack's was typically off by a factor of 2.6, either way. The ground state's own program gives the stresses. Our own scripts fit the elastic constants to them, and apply the published formulas."}, "caution": "Some of these results are doubtful; see the notes after them.", "structure": {"cell": {"a": 4.125, "c": 12.3}, "sites": [["Hf", "1a", 0, 0, 0], ["Te", "2d", "1/3", "2/3", 0.1411]], "relaxed_in": "BLYP", "starting_structure": "a calculated one from the Materials Project"}, "values": {"longitudinal_sound_speed_of_a_polycrystal_in_km/s": null, "shear_sound_speed_of_a_polycrystal_in_km/s": null, "Debye_mean_of_the_sound_speeds_in_km/s": null, "highest_sound_speed_in_any_direction_in_km/s": null, "lowest_sound_speed_in_any_direction_in_km/s": null, "acoustic_impedance_of_a_polycrystal_in_MRayl": null, "Debye_temperature_from_the_elastic_constants_in_K": null, "least_lattice_thermal_conductivity_at_300_K_by_Cahill's_model_in_W/(m_K)": null, "lattice_thermal_conductivity_at_300_K_by_Slack's_formula_in_W/(m_K)": null}, "notes_on_the_results": {"notes": ["Sound, from the elastic constants by the DFT code's BLYP: there are no speeds to give.", "Elastic constants in GPa (atoms relaxed under strains of about 1%, x along a and y in the plane of a and b): C₁₁ = 39.4, C₁₂ = 7.7, C₁₃ = 0.0, C₃₃ = 0.0, C₄₄ = 0.0, C₁₄ = 0.0.", "Hill's mean would give a bulk modulus of 5.3 GPa and a shear modulus of 4.0 GPa. Those may be far off, and don't count as results, since the strain ε₃ costs too little to tell whether the crystal is mechanically stable."], "on_the_method": {"caveats": ["Its layers, chains or molecules are all but unbound in this functional, so its volume probably depends on where the relaxation stopped."]}}, "run_times": {"this_calculation": ["BLYP relaxation in a fixed cell for the elastic constants, 5 runs (3 atoms, 1,944 k-points, cell with vacuum): from 7 s (1 step) to 67 s (4 steps) on 16 vCPUs, summing to 2.9 min.", "BLYP single point for the elastic constants (3 atoms, 1,944 k-points, cell with vacuum): 11 s on 4 vCPUs (AMD EPYC).", "Together these used 46 vCPU-minutes."]}}